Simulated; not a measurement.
{"formula": "BaNb4O11", "space_group": "P6_322", "property": "Seebeck coefficient against doping and temperature", "of": {"carriers": "holes"}, "method": {"name": "Boltzmann equation at a constant relaxation time, on r²SCAN's bands with spin–orbit coupling", "program": "The DFT code and BoltzTraP2 26.3.1", "known_error": "In our only tests with gaps over 1 eV in r²SCAN, on three oxides and TiCoSb, whose gaps reach 2.2 eV, it fell short of all 14 measured coefficients, typically by a third. Our checks add no k-points between the lines that a note describes, so a value can occasionally be off by several times what they show, above all where many bands cross near an edge, as in a supercell."}, "notes": ["Each mass is that of one parabolic band with as many holes and the same conductivity or Seebeck coefficient.", "The values without an axis are for grains of all orientations side by side.", "While one sign of carrier conducts, the coefficient depends on how the relaxation time changes with energy, and not on its length. The second set of values has scattering in proportion to the density of states, which in doped crystals missed measurements by more, nearly always falling short, and sometimes had the wrong sign.", "Doping only moves the Fermi level in the static crystal's bands, which is crude at 10²¹ per cm³. Phonon drag and polarons are left out, and whether the crystal can be so doped or so heated isn't calculated.", "The remaining notes are on the crystal's structure and ground state.", "In a wide-gap oxide of Ti, V, Nb, Ta, Mo or W, the gap in r²SCAN is typically 0 to 15% below the measured edge of absorption, by our tests."], "caution": "Some of these results are doubtful; see the notes after them.", "structure": {"cell": {"a": 6.335, "c": 12.458}, "sites": [["Ba", "2c", "1/3", "2/3", 0.25], ["Nb", "2d", "1/3", "2/3", 0.75], ["Nb", "6g", 0.6474, 0, 0], ["O", "4f", "1/3", "2/3", 0.0329], ["O", "6g", 0.2405, 0, 0], ["O", "12i", 0.0716, 0.437, 0.6519]], "relaxed_in": "r²SCAN", "starting_structure": "a calculated one from the Materials Project"}, "values": {"net_doping_per_cm3": [1e+18, 1e+19, 1e+20, 1e+21], "seebeck_coefficient_microvolt_per_K": {"300 K": [683, 486, 304, 162], "600 K": [796, 598, 401, 208], "900 K": [828, 629, 431, 232]}, "seebeck_coefficient_with_scattering_by_density_of_states_microvolt_per_K": {"300 K": [540, 344, 160, 91], "600 K": [698, 500, 306, 146], "900 K": [765, 566, 369, 182]}, "seebeck_coefficient_by_axis_microvolt_per_K": {"a": {"300 K": [692, 495, 312, 165], "600 K": [797, 599, 401, 207], "900 K": [824, 625, 427, 227]}, "c": {"300 K": [591, 394, 209, null], "600 K": [784, 586, 393, 238], "900 K": [null, null, null, null]}}, "conductivity_over_relaxation_time_1e18_per_ohm_m_s": {"300 K": [0.007, 0.07, 0.66, 5.7], "600 K": [0.0056, 0.056, 0.56, 5.3], "900 K": [0.0045, 0.045, 0.45, 4.3]}, "conductivity_over_relaxation_time_by_axis_1e18_per_ohm_m_s": {"a": {"300 K": [0.0096, 0.096, 0.91, 8.2], "600 K": [0.0079, 0.079, 0.79, 7.6], "900 K": [0.0064, 0.064, 0.63, 6.0]}, "c": {"300 K": [0.0019, 0.019, 0.15, 0.67], "600 K": [0.00089, 0.0089, 0.086, 0.73], "900 K": [null, null, null, null]}}, "fermi_level_below_the_valence_band_top_eV": {"300 K": [-0.13, -0.07, -0.01, 0.07], "600 K": [-0.34, -0.22, -0.1, 0.04], "900 K": [-0.57, -0.39, -0.21, -0.02]}, "conductivity_mass_in_electron_masses": {"300 K": [4.0, 4.0, 4.3, 5.0], "600 K": [5.0, 5.0, 5.1, 5.3], "900 K": [6.2, 6.2, 6.3, 6.6]}, "seebeck_mass_in_electron_masses": {"300 K": [4.3, 4.4, 4.9, 6.9], "600 K": [5.2, 5.2, 5.2, 5.1], "900 K": [4.4, 4.4, 4.4, 4.2]}, "highest_power_factor_over_relaxation_time_1e10_W_per_m_K2_s": {"300 K": 15, "600 K": 23, "900 K": 23}, "doping_at_that_power_factor_per_cm3": {"300 K": 1e+21, "600 K": 1e+21, "900 K": 1e+21}, "seebeck_coefficient_at_that_power_factor_microvolt_per_K": {"300 K": 162, "600 K": 208, "900 K": 232}, "gap_of_these_bands_eV": 3.11}, "ground_state": {"method": "r²SCAN", "program": "dft", "energy_above_hull_meV_per_atom": 22, "magnetic_order": "none"}, "notes_on_the_results": {"notes": ["The bands have a gap of 3.11 eV, against a gap of 3.18 eV without spin–orbit coupling.", "The sums count the calculated bands' states within 1.2 eV of the band edges, with BoltzTraP2's limit on the Fermi function's argument (fd._FD_XMAX) set to 60. For the second set, our script finds the mean squared velocity at each energy in bins of 0.005 meV, on up to eight randomly shifted k-meshes.", "BoltzTraP2 interpolated the bands from 175 k-points that symmetry leaves distinct, and misses further points near the edges by about 2 meV. The crystal's lattice planes lie up to 12.5 Å apart, so each k-point near a band edge was put on a line of 12 across the zone, at right angles to those planes. As a check, the sums were repeated with lines of half as many, and with a Fourier series that is smoother from one line to the next, each time with other random shifts. That changes the given tables of Seebeck coefficients and conductivities by 5% or less, with a coefficient's size taken as at least 86 μV/K and at most 500. Any that it changes by over 5%, or doesn't give, is null, as is an axis's coefficient wherever its conductivity is. So is any mass or power factor that rests on one, or itself changes by over 10%, or whose best doping isn't settled.", "The highest power factor is sought among the dopings of 10¹⁷ to 10²¹ per cm³ that give the coefficient the carriers' own sign, and leave the Fermi level within 0.5 eV of the gap. At 300, 600 and 900 K it is still rising at one of those limits."]}, "run_times": {"this_property": ["r²SCAN+SOC single point with band energies, 3 runs (32 atoms, 32 k-points): from 37 s (bands at 14 k-points) to 91 s (bands at 63 k-points) on 16 vCPUs (AMD EPYC), summing to 3.0 min.", "r²SCAN+SOC single point with band energies (32 atoms, 32 k-points, bands at 120 k-points): 5.8 min on 16 vCPUs (Intel Xeon).", "BoltzTraP2, band interpolation and Boltzmann transport, 3 runs (32 atoms, 66 bands): from 40 s (142 irreducible k-points) to 46 s (175 irreducible k-points) on 4 vCPUs (AMD EPYC), summing to 2.2 min.", "Together these used 2.5 vCPU-hours."]}}